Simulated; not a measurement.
{"formula": "RbMgF3", "space_group": "P6_3/mmc", "property": "point defect", "of": {"defect": "Sr on Rb's site", "site": ["Rb", "2b", 0, 0, 0.25]}, "method": {"name": "r²SCAN supercell at one k-point, searched from several starting structures in PBEsol, corrected for its size, and set against HSE06's band edges", "program": "VASP 6.6.1, with our DFT code for the band edges and the permittivity, and pydefect 0.10.1 for the correction"}, "notes": ["Charges from +1 to −1 were calculated, in a supercell of 90 atoms whose images lie 10.1 Å apart. There, at one mean-value k-point, away from Γ, VASP relaxed twelve defect structures with PBEsol, and then, with r²SCAN, the best at each charge that the defect held. A relaxation stops, often at its first step in the second functional, once it is predicted to gain under 4 meV more in the first or 8 meV in the second, and that gain is counted. One that runs out of steps may have up to 50 meV left. The size correction (after Kumagai and Oba) uses a static permittivity of 5.6 to 6.0 by axis. Of two sites it is on the one that is lowest at a charge of +1, by 0.14 eV in PBEsol. Its other charges were started only there, and on another site its levels may differ.", "The remaining notes are on the crystal's structure and ground state.", "The gap of a halide in r²SCAN is typically 25 to 35% too narrow, by our tests."], "caution": "Some of these results are doubtful; see the notes after them.", "values": {"host_band_gap_eV": 9.3, "stable_charges": [1, 0], "further_charges_may_be_stable": true, "transition_levels": [{"charges": "+1/0", "above_valence_band_eV": null, "below_conduction_band_eV": null}], "formation_energy_with_fermi_level_at_valence_band_top_eV": {"+1": -6.69, "0": null}, "formation_energy_with_fermi_level_in_mid_gap_eV": -2.04, "growth_for_these_energies": {"favours_the_defect": "most", "chemical_potentials_from_elements_at_0_K_eV": {"Sr": -1.22, "Rb": -0.43}, "in_equilibrium_with": ["elemental Mg", "solid MgF₂ from the Materials Project", "solid SrF₂ from the Materials Project"]}, "unpaired_electrons": {"+1": 0, "0": 1}}, "structure": {"cell": {"a": 5.827, "c": 14.191}, "sites": [["Rb", "2b", 0, 0, 0.25], ["Rb", "4f", "1/3", "2/3", 0.0977], ["Mg", "2a", 0, 0, 0], ["Mg", "4f", "1/3", "2/3", 0.6528], ["F", "6h", 0.5202, 0.0404, 0.25], ["F", "12k", 0.1659, 0.3318, 0.5797]], "relaxed_in": "r²SCAN", "starting_structure": "a calculated one from the Materials Project"}, "ground_state": {"method": "r²SCAN", "program": "our DFT code", "energy_above_hull_meV_per_atom": 0, "magnetic_order": "none"}, "notes_on_the_results": {"notes": ["Aligned by the mean electrostatic potential, HSE06's valence-band top lies 1.10 eV below r²SCAN's, and its conduction-band bottom 0.19 eV above r²SCAN's, whose gap is 8.00 eV with the supercell's settings. Unless it is said below, a deep level stays put while those edges move, so its depth changes by that edge's shift.", "It isn't known whether the defect can turn negative.", "At a charge of +1, it has 12 F at 2.75 to 2.79 Å and 2 Mg at 3.55 Å, where Rb had 12 F at 2.93 Å and 2 Mg at 3.55 Å. At a charge of 0 the defect has the localised electron. 29% of its orbital is on one Sr. The Sr's 12 bonds to F, of 2.75 to 2.79 Å, lengthen by between 0.01 and 0.39 Å.", "The following capture's numbers are only for information, and aren't settled, since the energy of one of its two charges isn't. At a charge of 0 the defect can capture a hole from the valence-band top, which frees 8.77 eV. The atoms then move, by 2.8 amu^½ Å in mass-weighted distance, and give 1.16 eV to phonons, so the emission peaks at 7.61 eV. Of that relaxation, 0.49 eV is the correction for the cell's size, mostly for the ions' polarisation beyond it. The motion and its forces are only those within the cell. By the forces that set off that motion, the phonons' mean energy is 39 meV, and so the Huang–Rhys factor is 29. That makes the band 0.50 eV wide at half its height in the cold, and 0.63 eV at 300 K. The two states' parabolas cross 12.5 eV up, which is the classical barrier to capture without light. Any error in HSE06's gap passes into these energies.", "At a charge of −1 the extra electrons spread widely from each of the search's usual starting structures that settled in PBEsol, whose conduction band lies too low. So four distorted starting structures were relaxed again at a k-point where that band lies 0.90 eV higher. The lowest structure that kept those electrons localised was relaxed in r²SCAN at the usual k-point, and kept them there too.", "At a charge of 0 the electron is loosely trapped. In our tests such ones came out up to 1.1 eV deeper than in HSE06, so that charge's energy and levels aren't settled.", "These numbers aren't settled, and are only for information. With the Fermi level at the valence-band top, the formation energy came out at 2.08 eV at a charge of 0. A localised carrier's energy is from an orbital of the distorted cell without it, and moves with its band edge from r²SCAN to HSE06. Counted from the valence-band top, the runs put the level (+1/0) at 8.77 eV.", "With the Fermi level at the valence-band top, the formation energy is 12.41 eV at a charge of −1. By these runs that charge is never stable, and in a larger cell the defect may not keep it.", "F₂ is taken as no richer than at 1000 K and 1 bar, and all else is at 0 K. With the Fermi level less than 6.69 eV above the valence-band top its energy is below zero, so it would form until it had pushed the Fermi level back.", "Only the nearest neighbours are listed, so longer bonds may be left out. HSE06 often makes so wide a gap too narrow, by a few tenths of an eV or, in the widest, by over 2 eV, so levels may lie further from one edge or both than is given, and one just inside the true gap may be missed. The edges' error also passes into the formation energies of charged states, and of those with a shallow or localised carrier.", "Another form of this crystal is 4 meV per atom lower, so this one may be unstable to a distortion that this supercell can't hold."], "on_the_method": {"known_error": "Twenty donors' levels were 0.15 eV from measured ones on average, but the seven deeper than 0.1 eV were 0.4 off and the worst 1.4; formation energies were 0.5 eV off for Schottky and Frenkel pairs, nearly all in halides, and a like calculation of neutral oxygen vacancies was 0.8 eV off."}}, "run_times": {"this_property": ["Our DFT code, r²SCAN single point (30 atoms, 32 k-points): 17 s on 4 vCPUs (AMD EPYC).", "Our DFT code, HSE06 single point (30 atoms, 32 k-points): 97 s on 16 vCPUs (AMD EPYC).", "Our DFT code, r²SCAN single point with band energies (30 atoms, 50 k-points, bands at 4 k-points): 20 s on 4 vCPUs (AMD EPYC).", "Our DFT code, r²SCAN DFPT Γ-point phonons, permittivity and Born charges with their ground state (30 atoms, 32 k-points, further k-points of its own for the field's response): 47 s on 16 vCPUs (AMD EPYC).", "pydefect, finite-size charge corrections, 16 runs: 2 to 5 s each on 4 vCPUs (AMD EPYC), summing to 46 s.", "Its runs, timed or not, include those on the perfect crystal, and any on an element, but not those behind its hull of competing phases."]}}